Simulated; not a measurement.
{"formula": "YAu2(SO4)4", "space_group": "C2/m", "property": "infrared spectrum", "method": {"name": "r²SCAN, from the harmonic vibrations at Γ and the Born charges, with those charges from Berry phases, and with the electronic permittivity in HSE06", "program": "dft", "known_error": "In our tests of r²SCAN on 200 measured infrared and Raman lines of 41 crystals, half of the frequencies were within 1.6% and nine in ten within 7%, soft ones worst, but no intensity was compared with a measurement; none of those tests was on a magnet."}, "notes": ["In our tests HSE06's electronic permittivity was 5% below the measured one in MnO, and 7 to 25% below PBEsol+U's in four oxides.", "By symmetry, the optical modes are 15Ag + 15Bg, seen in Raman spectra alone; and 17Au + 19Bu, seen in infrared spectra alone.", "Only a few kinds of bond are examined in naming a mode's motion, so it may also stretch others.", "The lines are at their harmonic, transverse frequencies. Stability away from Γ wasn't calculated. Intensities are areas, averaged over directions and for a mole of the formula as it's written. A relative one has the largest as 100, and is null where symmetry forbids the line. Brackets give the direction of the field that is absorbed. Only the main shares of the kinetic energy are given.", "The values leave out spin–orbit coupling.", "The remaining notes are on the crystal's structure and ground state.", "r²SCAN can choose the wrong magnetic order, or give one to a crystal that really has none."], "caution": "The crystal's structure or ground state is in some doubt; see the notes after the results.", "values": {"infrared_active_lines": 36, "strongest_line_cm-1": 1129, "its_intensity_km_per_mol": 4230, "total_intensity_km_per_mol": 17940, "highest_polar_longitudinal_frequency_cm-1": 1285, "lines": [{"frequency_cm-1": 79, "symmetry": "Bu (⊥ b)", "relative_intensity": 0, "raman_active": false, "kinetic_energy": "Au 90%"}, {"frequency_cm-1": 86, "symmetry": "Au (∥ b)", "relative_intensity": 0, "raman_active": false, "kinetic_energy": "O 45%, Au 39%, S 16%"}, {"frequency_cm-1": 87, "symmetry": "Bu (⊥ b)", "relative_intensity": 0, "raman_active": false, "kinetic_energy": "Au 47%, O 31%, Y 17%"}, {"frequency_cm-1": 97, "symmetry": "Au (∥ b)", "relative_intensity": 0, "raman_active": false, "kinetic_energy": "O 56%, Au 30%"}, {"frequency_cm-1": 101, "symmetry": "Ag", "relative_intensity": null, "raman_active": true, "kinetic_energy": "O 69%, S 31%", "motion": "shifts SO₄ groups"}, {"frequency_cm-1": 104, "symmetry": "Bg", "relative_intensity": null, "raman_active": true, "kinetic_energy": "O 71%, S 29%", "motion": "shifts SO₄ groups"}, {"frequency_cm-1": 106, "symmetry": "Bu (⊥ b)", "relative_intensity": 0, "raman_active": false, "kinetic_energy": "Au 71%"}, {"frequency_cm-1": 106, "symmetry": "Bg", "relative_intensity": null, "raman_active": true, "kinetic_energy": "O 99%", "motion": "turns SO₄ groups"}, {"frequency_cm-1": 112, "symmetry": "Au (∥ b)", "relative_intensity": 0, "raman_active": false, "kinetic_energy": "Y 53%, O 24%, Au 22%"}, {"frequency_cm-1": 143, "symmetry": "Bu (⊥ b)", "relative_intensity": 5, "raman_active": false, "kinetic_energy": "Y 63%, Au 18%, O 16%"}, {"frequency_cm-1": 144, "symmetry": "Bg", "relative_intensity": null, "raman_active": true, "kinetic_energy": "O 88%", "motion": "turns SO₄ groups"}, {"frequency_cm-1": 157, "symmetry": "Au (∥ b)", "relative_intensity": 6, "raman_active": false, "kinetic_energy": "O 69%, Y 24%"}, {"frequency_cm-1": 172, "symmetry": "Bu (⊥ b)", "relative_intensity": 16, "raman_active": false, "kinetic_energy": "Y 68%, O 26%"}, {"frequency_cm-1": 181, "symmetry": "Ag", "relative_intensity": null, "raman_active": true, "kinetic_energy": "O 95%", "motion": "turns SO₄ groups"}, {"frequency_cm-1": 184, "symmetry": "Au (∥ b)", "relative_intensity": 0, "raman_active": false, "kinetic_energy": "O 67%, Au 20%"}, {"frequency_cm-1": 187, "symmetry": "Ag", "relative_intensity": null, "raman_active": true, "kinetic_energy": "O 81%, S 19%", "motion": "shifts SO₄ groups"}, {"frequency_cm-1": 187, "symmetry": "Bg", "relative_intensity": null, "raman_active": true, "kinetic_energy": "O 73%, S 27%", "motion": "shifts SO₄ groups"}, {"frequency_cm-1": 191, "symmetry": "Bu (⊥ b)", "relative_intensity": 4, "raman_active": false, "kinetic_energy": "O 50%, Au 29%"}, {"frequency_cm-1": 198, "symmetry": "Au (∥ b)", "relative_intensity": 5, "raman_active": false, "kinetic_energy": "O 74%, S 16%"}, {"frequency_cm-1": 202, "symmetry": "Bg", "relative_intensity": null, "raman_active": true, "kinetic_energy": "O 90%", "motion": "turns SO₄ groups"}, {"frequency_cm-1": 215, "symmetry": "Bu (⊥ b)", "relative_intensity": 2, "raman_active": false, "kinetic_energy": "O 74%, S 17%", "motion": "shifts SO₄ groups"}, {"frequency_cm-1": 223, "symmetry": "Ag", "relative_intensity": null, "raman_active": true, "kinetic_energy": "O 82%, S 18%"}, {"frequency_cm-1": 242, "symmetry": "Bu (⊥ b)", "relative_intensity": 1, "raman_active": false, "kinetic_energy": "O 87%", "motion": "turns SO₄ groups"}, {"frequency_cm-1": 272, "symmetry": "Au (∥ b)", "relative_intensity": 0, "raman_active": false, "kinetic_energy": "O 73%, Au 19%"}, {"frequency_cm-1": 283, "symmetry": "Bg", "relative_intensity": null, "raman_active": true, "kinetic_energy": "O 84%, S 16%"}, {"frequency_cm-1": 301, "symmetry": "Bu (⊥ b)", "relative_intensity": 6, "raman_active": false, "kinetic_energy": "O 82%", "motion": "turns SO₄ groups"}, {"frequency_cm-1": 308, "symmetry": "Ag", "relative_intensity": null, "raman_active": true, "kinetic_energy": "O 91%", "motion": "turns SO₄ groups"}, {"frequency_cm-1": 315, "symmetry": "Au (∥ b)", "relative_intensity": 16, "raman_active": false, "kinetic_energy": "O 73%"}, {"frequency_cm-1": 322, "symmetry": "Ag", "relative_intensity": null, "raman_active": true, "kinetic_energy": "O 79%, S 21%"}, {"frequency_cm-1": 331, "symmetry": "Bu (⊥ b)", "relative_intensity": 0, "raman_active": false, "kinetic_energy": "O 71%"}, {"frequency_cm-1": 412, "symmetry": "Bg", "relative_intensity": null, "raman_active": true, "kinetic_energy": "O 98%", "motion": "bends SO₄ groups"}, {"frequency_cm-1": 422, "symmetry": "Au (∥ b)", "relative_intensity": 0, "raman_active": false, "kinetic_energy": "O 99%", "motion": "bends SO₄ groups"}, {"frequency_cm-1": 438, "symmetry": "Bu (⊥ b)", "relative_intensity": 0, "raman_active": false, "kinetic_energy": "O 98%", "motion": "bends SO₄ groups"}, {"frequency_cm-1": 448, "symmetry": "Ag", "relative_intensity": null, "raman_active": true, "kinetic_energy": "O 100%", "motion": "bends SO₄ groups"}, {"frequency_cm-1": 503, "symmetry": "Bg", "relative_intensity": null, "raman_active": true, "kinetic_energy": "O 99%", "motion": "bends SO₄ groups"}, {"frequency_cm-1": 538, "symmetry": "Au (∥ b)", "relative_intensity": 3, "raman_active": false, "kinetic_energy": "O 83%", "motion": "bends SO₄ groups"}, {"frequency_cm-1": 546, "symmetry": "Ag", "relative_intensity": null, "raman_active": true, "kinetic_energy": "O 97%", "motion": "bends SO₄ groups"}, {"frequency_cm-1": 558, "symmetry": "Bu (⊥ b)", "relative_intensity": 2, "raman_active": false, "kinetic_energy": "O 79%, S 19%", "motion": "bends SO₄ groups"}, {"frequency_cm-1": 559, "symmetry": "Bg", "relative_intensity": null, "raman_active": true, "kinetic_energy": "O 71%, S 29%", "motion": "bends SO₄ groups"}, {"frequency_cm-1": 572, "symmetry": "Au (∥ b)", "relative_intensity": 3, "raman_active": false, "kinetic_energy": "O 83%, S 16%", "motion": "bends SO₄ groups"}, {"frequency_cm-1": 576, "symmetry": "Ag", "relative_intensity": null, "raman_active": true, "kinetic_energy": "O 77%, S 23%", "motion": "bends SO₄ groups"}, {"frequency_cm-1": 577, "symmetry": "Bg", "relative_intensity": null, "raman_active": true, "kinetic_energy": "O 73%, S 27%", "motion": "bends SO₄ groups"}, {"frequency_cm-1": 585, "symmetry": "Bu (⊥ b)", "relative_intensity": 2, "raman_active": false, "kinetic_energy": "O 85%", "motion": "bends SO₄ groups"}, {"frequency_cm-1": 588, "symmetry": "Au (∥ b)", "relative_intensity": 3, "raman_active": false, "kinetic_energy": "O 68%, S 31%", "motion": "bends SO₄ groups"}, {"frequency_cm-1": 591, "symmetry": "Bu (⊥ b)", "relative_intensity": 6, "raman_active": false, "kinetic_energy": "O 68%, S 31%", "motion": "bends SO₄ groups"}, {"frequency_cm-1": 595, "symmetry": "Ag", "relative_intensity": null, "raman_active": true, "kinetic_energy": "O 75%, S 25%", "motion": "bends SO₄ groups"}, {"frequency_cm-1": 653, "symmetry": "Bg", "relative_intensity": null, "raman_active": true, "kinetic_energy": "O 82%, S 18%", "motion": "bends SO₄ groups"}, {"frequency_cm-1": 658, "symmetry": "Ag", "relative_intensity": null, "raman_active": true, "kinetic_energy": "O 80%, S 20%", "motion": "bends SO₄ groups"}, {"frequency_cm-1": 688, "symmetry": "Bu (⊥ b)", "relative_intensity": 5, "raman_active": false, "kinetic_energy": "O 79%, S 17%", "motion": "bends SO₄ groups"}, {"frequency_cm-1": 689, "symmetry": "Au (∥ b)", "relative_intensity": 0, "raman_active": false, "kinetic_energy": "O 81%, S 16%", "motion": "bends SO₄ groups"}, {"frequency_cm-1": 899, "symmetry": "Au (∥ b)", "relative_intensity": 68, "raman_active": false, "kinetic_energy": "O 72%, S 28%", "motion": "stretches S–O antisymmetrically"}, {"frequency_cm-1": 910, "symmetry": "Bu (⊥ b)", "relative_intensity": 26, "raman_active": false, "kinetic_energy": "O 73%, S 26%", "motion": "stretches S–O antisymmetrically"}, {"frequency_cm-1": 946, "symmetry": "Bg", "relative_intensity": null, "raman_active": true, "kinetic_energy": "O 80%, S 20%", "motion": "stretches S–O"}, {"frequency_cm-1": 959, "symmetry": "Ag", "relative_intensity": null, "raman_active": true, "kinetic_energy": "O 85%", "motion": "stretches S–O"}, {"frequency_cm-1": 1007, "symmetry": "Au (∥ b)", "relative_intensity": 47, "raman_active": false, "kinetic_energy": "O 81%, S 19%", "motion": "stretches S–O"}, {"frequency_cm-1": 1018, "symmetry": "Bg", "relative_intensity": null, "raman_active": true, "kinetic_energy": "O 72%, S 28%", "motion": "stretches S–O"}, {"frequency_cm-1": 1019, "symmetry": "Bu (⊥ b)", "relative_intensity": 4, "raman_active": false, "kinetic_energy": "O 83%, S 17%", "motion": "stretches S–O"}, {"frequency_cm-1": 1075, "symmetry": "Ag", "relative_intensity": null, "raman_active": true, "kinetic_energy": "O 71%, S 29%", "motion": "stretches S–O antisymmetrically"}, {"frequency_cm-1": 1097, "symmetry": "Au (∥ b)", "relative_intensity": 5, "raman_active": false, "kinetic_energy": "O 67%, S 33%", "motion": "stretches S–O antisymmetrically"}, {"frequency_cm-1": 1120, "symmetry": "Bg", "relative_intensity": null, "raman_active": true, "kinetic_energy": "O 65%, S 35%", "motion": "stretches S–O antisymmetrically"}, {"frequency_cm-1": 1129, "symmetry": "Bu (⊥ b)", "relative_intensity": 100, "raman_active": false, "kinetic_energy": "O 66%, S 34%", "motion": "stretches S–O antisymmetrically"}, {"frequency_cm-1": 1201, "symmetry": "Bg", "relative_intensity": null, "raman_active": true, "kinetic_energy": "O 56%, S 44%", "motion": "stretches S–O antisymmetrically"}, {"frequency_cm-1": 1202, "symmetry": "Ag", "relative_intensity": null, "raman_active": true, "kinetic_energy": "O 57%, S 43%", "motion": "stretches S–O antisymmetrically"}, {"frequency_cm-1": 1223, "symmetry": "Au (∥ b)", "relative_intensity": 36, "raman_active": false, "kinetic_energy": "O 56%, S 44%", "motion": "stretches S–O antisymmetrically"}, {"frequency_cm-1": 1225, "symmetry": "Bu (⊥ b)", "relative_intensity": 52, "raman_active": false, "kinetic_energy": "O 56%, S 44%", "motion": "stretches S–O antisymmetrically"}, {"frequency_cm-1": 1236, "symmetry": "Ag", "relative_intensity": null, "raman_active": true, "kinetic_energy": "O 61%, S 39%", "motion": "stretches S–O antisymmetrically"}]}, "structure": {"cell": {"a": 8.845, "b": 8.86, "c": 8.578, "beta": 108.41}, "sites": [["Y", "2a", 0, 0, 0], ["Au", "2c", 0, 0, 0.5], ["Au", "2d", 0, 0.5, 0.5], ["S", "8j", 0.1724, 0.2509, 0.7435], ["O", "8j", 0.0238, 0.3496, 0.6801], ["O", "8j", 0.1409, 0.1581, 0.8699], ["O", "8j", 0.1873, 0.1582, 0.605], ["O", "8j", 0.1863, 0.1548, 0.1968]], "relaxed_in": "r²SCAN", "starting_structure": "a guess, made by putting other elements into another crystal's structure, and relaxing or resizing it with learned potentials"}, "ground_state": {"method": "r²SCAN", "program": "dft", "energy_above_hull_meV_per_atom": 16, "magnetic_order": "ferromagnetic", "kind_of_order_is_decided_in_this_method": false}, "notes_on_the_results": {"notes": ["The Born charges, as means over directions and each element's atoms, are 5.13 for Y, 2.10 for Au, 3.93 for S and −1.57 for O. A line's dipole needn't follow from the mean Born charges, since their principal values run from 0.58 to 3.31 for Au, from 2.65 to 4.81 for S and from −3.24 to −0.55 for O.", "The remaining notes are on the crystal's structure and ground state.", "The magnetic order is undecided, since the lowest states are too close to rank with confidence.", "The gap depends on the order: in r²SCAN and on the same k-points, another state, with opposed spins and no net moment, has a gap that is 0.08 eV wider.", "Without a U, the gap in r²SCAN of a compound with moments on an open d shell can be several times too narrow."]}, "run_times": {"this_property": ["r²SCAN finite-difference Γ-point phonons with their ground state (23 atoms, 75 k-points, spin-polarised): 11 min on 16 vCPUs (AMD EPYC).", "r²SCAN single point with Berry-phase polarisation, 37 runs (23 atoms, 180 k-points, spin-polarised): 18 to 65 s each on 16 vCPUs, summing to 28 min.", "HSE06 single point (23 atoms, 30 k-points, spin-polarised): 45 s on 16 vCPUs (AMD EPYC).", "HSE06 DFPT permittivity and Born charges with their ground state (23 atoms, 30 k-points, further k-points of its own for the field's response, spin-polarised): 6.8 min on 32 vCPUs (AMD EPYC).", "Together these used 14 vCPU-hours."]}}